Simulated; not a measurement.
{"series": "Core levels after adsorption of the hydrides of Si, P, S and Cl on fluorinated monoclinic HfO₂(001), with 7.6 bridging F per nm²", "what_changes": "the element", "about": "These values are gathered from the members' own records, and the series may have further members that aren't given here. A pair of members is compared in the methods that have both. The methods disagree on it if two put it in opposite orders, each by more than any stated margin, and it's otherwise too close to tell if one is within that margin. Signs are counted likewise. A percentage is null where the mean size is within the margin. Agreement between methods doesn't show that they're right.", "quantities": [{"quantity": "shift of the named atom's line from the free molecule's, in eV", "methods_and_checks": ["Plane-wave PAW DFT in VASP 6.6.1, as the difference of total energies with and without a core hole, corrected on a surface for the hole's periodic images. Each functional takes the same structure, which r²SCAN+rVV10 in our DFT code relaxed, mostly from a learned potential's proposal. Each element's binding energies are tied to one measured line, so the functionals' agreement on their size shows little, and it's their changes between members that test them. The runs have a frozen core, and on our test molecules r²SCAN's 2p shifts of Al, Si, P and S were on average 6 to 7% larger than all-electron PySCF's, by up to 0.6 eV, and some metals' were off by as large a share or more. A small shift whose initial- and final-state parts nearly cancel can be off by a larger one. A member with unlike atoms of an element gives the sort that its note names. Unless the quantity names an element, that atom can be of another element from one member to the next, as the one that binds comes first. Outside metals each face has its own zero, its vacuum level, so a change of binding energy between faces includes that of their potentials, and spectra wouldn't show it as it stands. Members can differ in their site and coverage, and their own records have the known errors."], "members": [{"member": "SiH4", "note": "2p3/2 of Si in SiH4, bonded to 4 H; counted from free SiH4's Si bonded to 4 H; its sort is unchecked against measurements", "r²SCAN": -0.27, "HSE06": -0.22, "PBEsol": -0.37}, {"member": "PH3", "note": "2p3/2 of P in PH3, bonded to 3 H, and to Hf of the surface; counted from free PH3's P bonded to 3 H; its sort is unchecked against measurements", "r²SCAN": 0.13, "HSE06": 0.19, "PBEsol": 0.03}, {"member": "H2S", "note": "2p3/2 of S in H2S, bonded to 2 H, and to Hf of the surface; counted from free H2S's S bonded to 2 H; its sort is unchecked against measurements", "r²SCAN": -0.34, "HSE06": -0.27, "PBEsol": -0.43}], "agreement": {"margin": 0.1, "all methods": {"on_each_member's_sign": {"agree": 2, "disagree": 0, "too_close_to_tell": 1}, "on_each_pair's_order": {"agree": 2, "disagree": 0, "too_close_to_tell": 1}}, "HSE06 against r²SCAN": {"on_each_member's_sign": {"agree": 3, "disagree": 0}, "on_each_pair's_order": {"agree": 2, "disagree": 0, "too_close_to_tell": 1}, "mean_difference": 0.06, "mean_absolute_difference_as_percent_of_the_mean_size": 24.3, "mean_absolute_difference_in_changes_between_members_as_percent_of_their_mean_size": 4.3}, "PBEsol against r²SCAN": {"on_each_member's_sign": {"agree": 2, "disagree": 0, "too_close_to_tell": 1}, "on_each_pair's_order": {"agree": 2, "disagree": 0, "too_close_to_tell": 1}, "mean_difference": -0.0967, "mean_absolute_difference_as_percent_of_the_mean_size": 39.2, "mean_absolute_difference_in_changes_between_members_as_percent_of_their_mean_size": 2.1}}}, {"quantity": "shift from the substrate's own line, of a surface atom that the species has changed, in eV", "methods_and_checks": ["Plane-wave PAW DFT in VASP 6.6.1, as the difference of total energies with and without a core hole, corrected on a surface for the hole's periodic images. Each functional takes the same structure, which r²SCAN+rVV10 in our DFT code relaxed, mostly from a learned potential's proposal. Each element's binding energies are tied to one measured line, so the functionals' agreement on their size shows little, and it's their changes between members that test them. The runs have a frozen core, and on our test molecules r²SCAN's 2p shifts of Al, Si, P and S were on average 6 to 7% larger than all-electron PySCF's, by up to 0.6 eV, and some metals' were off by as large a share or more. A small shift whose initial- and final-state parts nearly cancel can be off by a larger one. A member with unlike atoms of an element gives the sort that its note names. Unless the quantity names an element, that atom can be of another element from one member to the next, as the one that binds comes first. Outside metals each face has its own zero, its vacuum level, so a change of binding energy between faces includes that of their potentials, and spectra wouldn't show it as it stands. Members can differ in their site and coverage, and their own records have the known errors."], "members": [{"member": "SiH4", "note": "4f7/2 of surface Hf bonded to 4 O, 2 F and H; its sort is unchecked against measurements", "r²SCAN": 0.14, "HSE06": 0.14, "PBEsol": 0.13}, {"member": "PH3", "note": "4f7/2 of surface Hf bonded to 4 O and 2 F, and to P of the species; its sort is unchecked against measurements", "r²SCAN": 0.01, "HSE06": 0.0, "PBEsol": 0.03}, {"member": "H2S", "note": "4f7/2 of surface Hf bonded to 4 O and 2 F, and to S of the species; its sort is unchecked against measurements", "r²SCAN": 0.05, "HSE06": 0.05, "PBEsol": 0.06}], "agreement": {"margin": 0.1, "all methods": {"on_each_member's_sign": {"agree": 1, "disagree": 0, "too_close_to_tell": 2}, "on_each_pair's_order": {"agree": 0, "disagree": 0, "too_close_to_tell": 3}}, "HSE06 against r²SCAN": {"on_each_member's_sign": {"agree": 1, "disagree": 0, "too_close_to_tell": 2}, "on_each_pair's_order": {"agree": 1, "disagree": 0, "too_close_to_tell": 2}, "mean_difference": -0.00333, "mean_absolute_difference_as_percent_of_the_mean_size": null, "mean_absolute_difference_in_changes_between_members_as_percent_of_their_mean_size": null}, "PBEsol against r²SCAN": {"on_each_member's_sign": {"agree": 1, "disagree": 0, "too_close_to_tell": 2}, "on_each_pair's_order": {"agree": 0, "disagree": 0, "too_close_to_tell": 3}, "mean_difference": 0.00667, "mean_absolute_difference_as_percent_of_the_mean_size": null, "mean_absolute_difference_in_changes_between_members_as_percent_of_their_mean_size": null}}}]}